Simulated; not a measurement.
{"formula": "ZrPd4In3", "space_group": "P4/mmm", "property": "orbital make-up of the electronic states", "method": {"name": "r²SCAN, with Löwdin's projections of the states", "program": "our DFT code", "known_error": "In our tests on 61 crystals, our DFT code and VASP agreed within 0.05 eV on a centre and 1 point on a share nine times in ten, but another choice of orbitals often changes a share by 10 to 60% of itself, and typically moves a centre by 0.1 eV, or by 0.3 for an early metal's d and 0.7 for a metal's p."}, "notes": ["Our DFT code projects the states on free atoms' orbitals, made orthogonal by Löwdin's method, and our own script averages over energy, so counts and shares are approximate.", "A shell's centre is the mean energy of the middle 80% of its filled states, over all its element's atoms, and its marks are the means around their 10% and 90% points. Its count includes its share of the bonds, so a formally empty shell has one too.", "Energies are from the Fermi level, and states are counted down to −12 eV, or −17 for Zr 4d, In 5s and In 5p. A shell may have gaps between its marks, so its centre is a mean and needn't be a level. Weight in a distant band can pull a mark far out, and the centre too.", "Densities of states are of both spins, and are converged to about 5%, except beside narrow peaks and in dips. Those at the Fermi level are averaged over about 0.1 eV, so beside a steep edge they take in its tail.", "The rest of the states lies in shells that aren't named, such as most elements' outer s, or in no orbital, as between the atoms. Most metals' empty p shells aren't projected on, so their neighbours' counts and shares take in part of that weight.", "These states are calculated without spin–orbit coupling, which would split In 5p."], "values": {"filled_shells": {"Zr 4d": {"electrons_per_atom": 2.8, "centre_eV": -2.81, "lower_mark_eV": -5.5, "upper_mark_eV": -0.3}, "Pd 4d": {"electrons_per_atom": 9.3, "centre_eV": -3.44, "lower_mark_eV": -4.8, "upper_mark_eV": -2.1}, "In 5s": {"electrons_per_atom": 1.0, "centre_eV": -6.49, "lower_mark_eV": -8.7, "upper_mark_eV": -1.8}, "In 5p": {"electrons_per_atom": 2.2, "centre_eV": -3.45, "lower_mark_eV": -7.0, "upper_mark_eV": -0.5}}, "states_at_the_fermi_level_per_eV_per_atom": 0.45, "mean_states_per_eV_per_atom_in_ranges_from_the_fermi_level": {"−1.5 to 0 eV": 0.49, "−0.3 to 0 eV": 0.49, "0 to 0.3 eV": 0.41, "0 to 1.5 eV": 0.4}, "shares_at_the_fermi_level_percent": {"Zr 4d": 29, "In 5p": 29, "Pd 4d": 28, "In 5s": 6, "the rest": 8}, "states_at_the_fermi_level_per_eV_per_atom_of_its_element": {"Zr 4d": 1.07, "Pd 4d": 0.25, "In 5s": 0.075, "In 5p": 0.35}}, "structure": {"cell": {"a": 4.649, "c": 6.554}, "sites": [["Zr", "1a", 0, 0, 0], ["Pd", "4i", 0, 0.5, 0.2472], ["In", "1b", 0, 0, 0.5], ["In", "1c", 0.5, 0.5, 0], ["In", "1d", 0.5, 0.5, 0.5]], "relaxed_in": "r²SCAN", "starting_structure": "a calculated one from the Alexandria database"}, "ground_state": {"method": "r²SCAN", "program": "our DFT code", "energy_above_hull_meV_per_atom": 35, "magnetic_order": "none"}, "notes_on_the_results": {"notes": ["Within 1.5 eV of the Fermi level the density of states, per eV and atom and averaged over about 0.1 eV, is highest (0.58) at −0.40 eV. It stays above half of that from −1.38 to +0.38 eV. Within 1.5 eV of the Fermi level it is lowest (0.23) at the lower end of that range."]}, "run_times": {"this_property": ["Our DFT code, r²SCAN single point with density of states (8 atoms, 384 k-points, 1,960-point k-mesh for the density of states): 14 s on 16 vCPUs (AMD EPYC)."]}}